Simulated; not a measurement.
{"formula": "LaPtSn", "space_group": "P-62m", "property": "surface energy and work function", "of": {"face": "(1 0 -1 0)", "termination": "La, with Pt at 0.54 Å beneath it as cut"}, "method": {"name": "r²SCAN on a slab", "program": "dft", "known_error": "In our r²SCAN tests, work functions were 0.2 eV too low on average and up to 0.7 (37 faces of 16 crystals), and five elements' mean surface energies within 21% of measurement; compounds' are untested."}, "notes": ["The surface stress is rough: in our test on one face of a metal, it went from 0.8 to 1.9 N/m with the mesh and the thickness.", "The cut breaks 12.4 La–La (4.01 Å), 12.4 La–Pt (3.13 Å), 12.4 La–Sn (3.34 Å) and 6.2 Pt–Sn (2.95 Å) bonds per nm², for the two new faces together.", "The slab is bare and stoichiometric. A learned potential (PET-OMat) chose its cut and starting positions, from which r²SCAN relaxed it. A reconstruction may have been missed, and no other thickness was tried.", "The values leave out spin–orbit coupling."], "values": {"surface_energy_J_per_m2": 1.09, "work_function_eV": 2.73, "tensile_surface_stress_averaged_over_directions_N_per_m": 1.4, "outer_atoms_move_out_from_slab_middle_A": {"La": -0.17}}, "structure": {"cell": {"a": 7.691, "c": 4.203}, "sites": [["La", "3f", 0.4144, 0, 0], ["Pt", "1a", 0, 0, 0], ["Pt", "2d", "1/3", "2/3", 0.5], ["Sn", "3g", 0.7522, 0, 0.5]], "relaxed_in": "r²SCAN", "starting_structure": "a calculated one from the Materials Project", "slab": {"atoms": 18, "thickness_A": 13.3, "surface_cell": {"a": 4.2, "b": 7.69, "gamma": 90.0}}}, "ground_state": {"method": "r²SCAN", "program": "dft", "energy_above_hull_meV_per_atom": 0, "magnetic_order": "none"}, "run_times": {"this_property": ["The learned potential PET-OMat, first guess at the structure, which DFT may not use (9 atoms): 10 s on 4 vCPUs (Intel Xeon).", "The learned potential PET-OMat, screening and relaxations of candidate slabs, 3 runs (at most 112 atoms): from 32 s (1 face) to 3.4 min (10 faces) on 16 vCPUs (AMD EPYC), summing to 4.6 min.", "r²SCAN relaxation in a fixed cell, 3 runs (cell with vacuum): from 41 s (27 atoms, 25 k-points, 5 steps) to 1.9 min (36 atoms, 25 k-points, 6 steps) on 16 vCPUs (AMD EPYC), summing to 3.5 min.", "r²SCAN single point, 3 runs (cell with vacuum): from 37 s (27 atoms, 64 k-points) to 82 s (36 atoms, 49 k-points) on 16 vCPUs (AMD EPYC), summing to 2.9 min.", "r²SCAN single point, 3 runs (9 atoms): from 58 s (1,024 k-points) to 3.0 min (1,040 k-points) on 4 vCPUs (AMD EPYC), summing to 6.7 min.", "Together these used 3.4 vCPU-hours.", "These runs were for 3 cuts of its faces together."]}}